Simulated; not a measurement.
{"formula": "Ni8Ge2B3", "space_group": "Pmmn", "property": "Bader charges", "method": {"name": "r²SCAN, with Bader's analysis of the density", "program": "our DFT code", "known_error": "In our tests on over 100 crystals, our DFT code's and VASP's mean charges of an element differed by 0.01 e in the median, and by about 0.3 e at most, in perchlorates, where our DFT code's match a calculation with all the electrons."}, "notes": ["Sites are numbered by element in the order of the structure's list, and are given only where an element's atoms differ by 0.05 e or more.", "A Bader charge is not an oxidation state: in a salt it's usually smaller, and in an alloy it also counts how the atoms share the space.", "Our own script averages the atoms' charges, and gives any maximum of the density on a bond between two like atoms of a non-metal or metalloid to those atoms.", "Electrons between the atoms, as in an electride, count as an atom's unless the density has a maximum there."], "values": {"mean_charges_e": {"Ni": 0.07, "Ge": 0.06, "B": -0.23}, "charges_of_unlike_sites_e": {"Ni1": 0.01, "Ni2": -0.01, "Ni3": 0.14, "Ni4": 0.15, "Ni5": 0.0}, "mean_basin_volumes_Å3": {"Ni": 10.1, "Ge": 13.3, "B": 6.8}}, "structure": {"origin_choice": 2, "cell": {"a": 2.929, "b": 14.52, "c": 6.017}, "sites": [["Ni", "2a", 0.25, 0.25, 0.0754], ["Ni", "2b", 0.25, 0.75, 0.2979], ["Ni", "4e", 0.25, 0.0235, 0.2006], ["Ni", "4e", 0.25, 0.1049, 0.6334], ["Ni", "4e", 0.25, 0.6634, 0.6594], ["Ge", "4e", 0.25, 0.6256, 0.0378], ["B", "2a", 0.25, 0.25, 0.4568], ["B", "4e", 0.25, 0.5327, 0.5402]], "relaxed_in": "r²SCAN", "starting_structure": "a measured one from the Crystallography Open Database"}, "ground_state": {"method": "r²SCAN", "program": "our DFT code", "energy_above_hull_meV_per_atom": 0, "magnetic_order": "none"}, "run_times": {"this_property": ["Our DFT code, r²SCAN single point with Bader charges (26 atoms, 378 k-points): 62 s on 16 vCPUs (AMD EPYC)."]}}